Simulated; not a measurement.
{"material": "amorphous In₀.₆Pr₀.₄O₁.₅ on 4H-SiC", "family": "amorphous insulators on GaN and silicon carbide", "design": {"channel": "4H-SiC", "host": "In", "guest": "Pr", "share": 0.4, "nitrogen": 0}, "what": "one periodic stack of amorphous In₀.₆Pr₀.₄O₁.₅ and 4H-SiC(0001), with two interfaces", "formula": "In24Pr16C120H24O72Si120", "method": "Quenched from the melt with the learned potential PET-MAD, and partly relaxed in r²SCAN (our DFT code) with the channel's inner planes held. The barriers use this stack's line-up, HSE06 edges for the channel, and dielectric-dependent PBE0 edges for the vibrating glass. The channel is two mirrored halves, whose backs are capped with hydrogen and face each other across a gap.", "check_against_measurements": {"summary": "Barriers for holes were compared with 18 photoemission values from three groups, mostly of simple oxides on GaN. A change of insulator within one group's values was 0.63 eV off, against 1.03 eV for predicting no change, but among the metal oxides alone it was hardly better than predicting no change. Barriers for electrons failed the same check (1.6 eV off, no better than no change), and oxynitrides, the interface's own dipole and the other properties are unchecked.", "properties": {"barrier for holes": {"bar": "missed, with an error in a change of 0.63 eV, where 0.5 was allowed and predicting no change gives 1.03", "least_change_taken_as_resolved": "0.65 eV"}}, "failed": {"barrier for electrons": "an error in a change of 1.63 eV, against a bar of 0.50 and 1.60 for predicting no change"}}, "known_limit": "Against 12 measured cases on GaN and SiC, ten of this method's conduction edges were within about 0.8 eV, as often high as low. MgO's was about 3 eV too low, and that of an oxide of Al and Ti 1.5 eV too high. So a change in the barrier for electrons between insulators was no better than predicting none. Where our DFT code holds a lanthanide's 4f shell in the core, it uses pslibrary's PAW files with an added f projector. That projector was set by agreement with VASP, so a repeat in VASP isn't wholly independent.", "caveats": ["The learned potential treated Pr as La. DFT has Pr with its 4f shell in the core, so the edges leave out any 4f levels.", "By our own rule, a cell is partly crystallised if its cations' strongest Bragg peak is over half a perfect crystal's. Glassy ones have 0.15 to 0.4 of it, and some lie between.", "The hybrid's gaps of these glasses can miss those of real films by about 2 eV either way. Silica's is 9.9 eV against a measured 8.9 (Afanas'ev and Stesmans, 2000), and MgO's barriers on GaN are 2.3 eV for holes and 0.1 for electrons, against a measured 1.2 and 2.8 (Supardan and colleagues, 2019)."], "quench_ps": 14.1, "partly_crystallised": false, "strongest_bragg_peak_of_the_cations": 0.296, "barriers_ev": {"electrons": -1.428, "holes": 1.882}, "r2scan_gap_at_one_k_point_ev": 1.43, "largest_force_left_ev_angstrom": 0.942, "structure_from_learned_potential": {"lattice_angstrom": [[9.228, 5.328, 0.0], [-9.228, 5.328, 0.0], [0.0, 0.0, 46.428]], "sites_fractional": [["Si", 0.9997, 0.5001, 0.5913], ["Si", 0.1627, 0.8325, 0.591], ["Si", 0.9994, 0.9987, 0.5898], ["Si", 0.1678, 0.3324, 0.5906], ["Si", 0.3329, 0.6676, 0.5923], ["Si", 0.3317, 0.166, 0.5879], ["Si", 0.5013, 0.4978, 0.5907], ["Si", 0.6648, 0.8345, 0.5906], ["Si", 0.4984, 0.9984, 0.5905], ["Si", 0.6663, 0.329, 0.5904], ["Si", 0.8309, 0.6633, 0.5904], ["Si", 0.8369, 0.1655, 0.5909], ["C", 0.166, 0.6659, 0.5778], ["C", 0.3321, 0.9979, 0.5767], ["C", 0.165, 0.1665, 0.576], ["C", 0.3343, 0.5007, 0.578], ["C", 0.497, 0.8322, 0.5771], ["C", 0.5023, 0.3326, 0.5765], ["C", 0.6655, 0.6661, 0.5771], ["C", 0.8333, 0.9997, 0.5766], ["C", 0.6676, 0.1639, 0.5775], ["C", 0.8323, 0.4968, 0.5773], ["C", 0.9972, 0.8308, 0.5767], ["C", 0.0015, 0.3341, 0.5775], ["Si", 0.1667, 0.6665, 0.5367], ["Si", 0.333, 0.999, 0.536], ["Si", 0.1659, 0.1667, 0.5357], ["Si", 0.3336, 0.5006, 0.5366], ["Si", 0.499, 0.8329, 0.5364], ["Si", 0.5009, 0.3337, 0.5359], ["Si", 0.6664, 0.6667, 0.5364], ["Si", 0.8332, 1.0, 0.5361], ["Si", 0.6668, 0.166, 0.5363], ["Si", 0.8332, 0.4994, 0.5363], ["Si", 0.9993, 0.8327, 0.5361], ["Si", 0.0003, 0.3335, 0.5364], ["C", 0.1667, 0.5, 0.5226], ["C", 0.3333, 0.8333, 0.5226], ["C", 0.1667, 1.0, 0.5226], ["C", 0.3333, 0.3333, 0.5226], ["C", 0.5, 0.6667, 0.5226], ["C", 0.5, 0.1667, 0.5226], ["C", 0.6667, 0.5, 0.5226], ["C", 0.8333, 0.8333, 0.5226], ["C", 0.6667, 1.0, 0.5226], ["C", 0.8333, 0.3333, 0.5226], ["C", 0.0, 0.6667, 0.5226], ["C", 0.0, 0.1667, 0.5226], ["Si", 0.1667, 0.5, 0.4818], ["Si", 0.3333, 0.8333, 0.4818], ["Si", 0.1667, 1.0, 0.4818], ["Si", 0.3333, 0.3333, 0.4818], ["Si", 0.5, 0.6667, 0.4818], ["Si", 0.5, 0.1667, 0.4818], ["Si", 0.6667, 0.5, 0.4818], ["Si", 0.8333, 0.8333, 0.4818], ["Si", 0.6667, 1.0, 0.4818], ["Si", 0.8333, 0.3333, 0.4818], ["Si", 0.0, 0.6667, 0.4818], ["Si", 0.0, 0.1667, 0.4818], ["C", 0.1667, 0.6667, 0.4682], ["C", 0.3333, 0.0, 0.4682], ["C", 0.1667, 0.1667, 0.4682], ["C", 0.3333, 0.5, 0.4682], ["C", 0.5, 0.8333, 0.4682], ["C", 0.5, 0.3333, 0.4682], ["C", 0.6667, 0.6667, 0.4682], ["C", 0.8333, 0.0, 0.4682], ["C", 0.6667, 0.1667, 0.4682], ["C", 0.8333, 0.5, 0.4682], ["C", 0.0, 0.8333, 0.4682], ["C", 0.0, 0.3333, 0.4682], ["Si", 0.1667, 0.6667, 0.4275], ["Si", 0.3333, 0.0, 0.4275], ["Si", 0.1667, 0.1667, 0.4275], ["Si", 0.3333, 0.5, 0.4275], ["Si", 0.5, 0.8333, 0.4275], ["Si", 0.5, 0.3333, 0.4275], ["Si", 0.6667, 0.6667, 0.4275], ["Si", 0.8333, 0.0, 0.4275], ["Si", 0.6667, 0.1667, 0.4275], ["Si", 0.8333, 0.5, 0.4275], ["Si", 0.0, 0.8333, 0.4275], ["Si", 0.0, 0.3333, 0.4275], ["C", 1.0, 0.5, 0.4141], ["C", 0.1667, 0.8333, 0.4141], ["C", 0.0, 0.0, 0.4141], ["C", 0.1667, 0.3333, 0.4141], ["C", 0.3333, 0.6667, 0.4141], ["C", 0.3333, 0.1667, 0.4141], ["C", 0.5, 0.5, 0.4141], ["C", 0.6667, 0.8333, 0.4141], ["C", 0.5, 1.0, 0.4141], ["C", 0.6667, 0.3333, 0.4141], ["C", 0.8333, 0.6667, 0.4141], ["C", 0.8333, 0.1667, 0.4141], ["Si", 1.0, 0.5, 0.3733], ["Si", 0.1667, 0.8333, 0.3733], ["Si", 0.0, 0.0, 0.3733], ["Si", 0.1667, 0.3333, 0.3733], ["Si", 0.3333, 0.6667, 0.3733], ["Si", 0.3333, 0.1667, 0.3733], ["Si", 0.5, 0.5, 0.3733], ["Si", 0.6667, 0.8333, 0.3733], ["Si", 0.5, 1.0, 0.3733], ["Si", 0.6667, 0.3333, 0.3733], ["Si", 0.8333, 0.6667, 0.3733], ["Si", 0.8333, 0.1667, 0.3733], ["C", 0.1667, 0.6667, 0.3597], ["C", 0.3333, 0.0, 0.3597], ["C", 0.1667, 0.1667, 0.3597], ["C", 0.3333, 0.5, 0.3597], ["C", 0.5, 0.8333, 0.3597], ["C", 0.5, 0.3333, 0.3597], ["C", 0.6667, 0.6667, 0.3597], ["C", 0.8333, 0.0, 0.3597], ["C", 0.6667, 0.1667, 0.3597], ["C", 0.8333, 0.5, 0.3597], ["C", 0.0, 0.8333, 0.3597], ["C", 0.0, 0.3333, 0.3597], ["H", 0.1667, 0.6667, 0.3367], ["H", 0.3333, 0.0, 0.3367], ["H", 0.1667, 0.1667, 0.3367], ["H", 0.3333, 0.5, 0.3367], ["H", 0.5, 0.8333, 0.3367], ["H", 0.5, 0.3333, 0.3367], ["H", 0.6667, 0.6667, 0.3367], ["H", 0.8333, 0.0, 0.3367], ["H", 0.6667, 0.1667, 0.3367], ["H", 0.8333, 0.5, 0.3367], ["H", 0.0, 0.8333, 0.3367], ["H", 0.0, 0.3333, 0.3367], ["Si", 0.9992, 0.4969, 0.9997], ["Si", 0.1703, 0.8385, 0.9993], ["Si", 0.9994, 0.002, 0.9986], ["Si", 0.1675, 0.3357, 0.0003], ["Si", 0.3355, 0.6724, 0.0003], ["Si", 0.3323, 0.168, 0.999], ["Si", 0.4983, 0.5008, 1.0], ["Si", 0.6663, 0.8331, 0.9998], ["Si", 0.5011, 0.006, 0.9992], ["Si", 0.6688, 0.3367, 0.9995], ["Si", 0.834, 0.6685, 1.0], ["Si", 0.8332, 0.1638, 0.0008], ["C", 0.1658, 0.6679, 0.0129], ["C", 0.3342, 0.0026, 0.0135], ["C", 0.166, 0.1681, 0.0133], ["C", 0.3334, 0.5038, 0.0138], ["C", 0.5014, 0.838, 0.0134], ["C", 0.5001, 0.3345, 0.0132], ["C", 0.6666, 0.6667, 0.0136], ["C", 0.8329, 0.9974, 0.0141], ["C", 0.6674, 0.1694, 0.0136], ["C", 0.8354, 0.5022, 0.0136], ["C", 0.0018, 0.836, 0.013], ["C", 0.0004, 0.3335, 0.014], ["Si", 0.1662, 0.6668, 0.0538], ["Si", 0.3335, 0.0005, 0.0539], ["Si", 0.1663, 0.1666, 0.0538], ["Si", 0.3333, 0.5006, 0.0542], ["Si", 0.5004, 0.8345, 0.054], ["Si", 0.5, 0.3333, 0.0538], ["Si", 0.6668, 0.6667, 0.054], ["Si", 0.8334, 0.9992, 0.0541], ["Si", 0.6664, 0.167, 0.0539], ["Si", 0.8337, 0.5003, 0.054], ["Si", 0.0004, 0.8341, 0.0537], ["Si", 0.0001, 0.3335, 0.0542], ["C", 0.1667, 0.5, 0.0677], ["C", 0.3333, 0.8333, 0.0677], ["C", 0.1667, 1.0, 0.0677], ["C", 0.3333, 0.3333, 0.0677], ["C", 0.5, 0.6667, 0.0677], ["C", 0.5, 0.1667, 0.0677], ["C", 0.6667, 0.5, 0.0677], ["C", 0.8333, 0.8333, 0.0677], ["C", 0.6667, 1.0, 0.0677], ["C", 0.8333, 0.3333, 0.0677], ["C", 0.0, 0.6667, 0.0677], ["C", 0.0, 0.1667, 0.0677], ["Si", 0.1667, 0.5, 0.1085], ["Si", 0.3333, 0.8333, 0.1085], ["Si", 0.1667, 1.0, 0.1085], ["Si", 0.3333, 0.3333, 0.1085], ["Si", 0.5, 0.6667, 0.1085], ["Si", 0.5, 0.1667, 0.1085], ["Si", 0.6667, 0.5, 0.1085], ["Si", 0.8333, 0.8333, 0.1085], ["Si", 0.6667, 1.0, 0.1085], ["Si", 0.8333, 0.3333, 0.1085], ["Si", 0.0, 0.6667, 0.1085], ["Si", 0.0, 0.1667, 0.1085], ["C", 0.1667, 0.6667, 0.122], ["C", 0.3333, 0.0, 0.122], ["C", 0.1667, 0.1667, 0.122], ["C", 0.3333, 0.5, 0.122], ["C", 0.5, 0.8333, 0.122], ["C", 0.5, 0.3333, 0.122], ["C", 0.6667, 0.6667, 0.122], ["C", 0.8333, 0.0, 0.122], ["C", 0.6667, 0.1667, 0.122], ["C", 0.8333, 0.5, 0.122], ["C", 0.0, 0.8333, 0.122], ["C", 0.0, 0.3333, 0.122], ["Si", 0.1667, 0.6667, 0.1627], ["Si", 0.3333, 0.0, 0.1627], ["Si", 0.1667, 0.1667, 0.1627], ["Si", 0.3333, 0.5, 0.1627], ["Si", 0.5, 0.8333, 0.1627], ["Si", 0.5, 0.3333, 0.1627], ["Si", 0.6667, 0.6667, 0.1627], ["Si", 0.8333, 0.0, 0.1627], ["Si", 0.6667, 0.1667, 0.1627], ["Si", 0.8333, 0.5, 0.1627], ["Si", 0.0, 0.8333, 0.1627], ["Si", 0.0, 0.3333, 0.1627], ["C", 1.0, 0.5, 0.1761], ["C", 0.1667, 0.8333, 0.1761], ["C", 0.0, 0.0, 0.1761], ["C", 0.1667, 0.3333, 0.1761], ["C", 0.3333, 0.6667, 0.1761], ["C", 0.3333, 0.1667, 0.1761], ["C", 0.5, 0.5, 0.1761], ["C", 0.6667, 0.8333, 0.1761], ["C", 0.5, 1.0, 0.1761], ["C", 0.6667, 0.3333, 0.1761], ["C", 0.8333, 0.6667, 0.1761], ["C", 0.8333, 0.1667, 0.1761], ["Si", 1.0, 0.5, 0.2169], ["Si", 0.1667, 0.8333, 0.2169], ["Si", 0.0, 0.0, 0.2169], ["Si", 0.1667, 0.3333, 0.2169], ["Si", 0.3333, 0.6667, 0.2169], ["Si", 0.3333, 0.1667, 0.2169], ["Si", 0.5, 0.5, 0.2169], ["Si", 0.6667, 0.8333, 0.2169], ["Si", 0.5, 1.0, 0.2169], ["Si", 0.6667, 0.3333, 0.2169], ["Si", 0.8333, 0.6667, 0.2169], ["Si", 0.8333, 0.1667, 0.2169], ["C", 0.1667, 0.6667, 0.2305], ["C", 0.3333, 0.0, 0.2305], ["C", 0.1667, 0.1667, 0.2305], ["C", 0.3333, 0.5, 0.2305], ["C", 0.5, 0.8333, 0.2305], ["C", 0.5, 0.3333, 0.2305], ["C", 0.6667, 0.6667, 0.2305], ["C", 0.8333, 0.0, 0.2305], ["C", 0.6667, 0.1667, 0.2305], ["C", 0.8333, 0.5, 0.2305], ["C", 0.0, 0.8333, 0.2305], ["C", 0.0, 0.3333, 0.2305], ["H", 0.1667, 0.6667, 0.2536], ["H", 0.3333, 0.0, 0.2536], ["H", 0.1667, 0.1667, 0.2536], ["H", 0.3333, 0.5, 0.2536], ["H", 0.5, 0.8333, 0.2536], ["H", 0.5, 0.3333, 0.2536], ["H", 0.6667, 0.6667, 0.2536], ["H", 0.8333, 0.0, 0.2536], ["H", 0.6667, 0.1667, 0.2536], ["H", 0.8333, 0.5, 0.2536], ["H", 0.0, 0.8333, 0.2536], ["H", 0.0, 0.3333, 0.2536], ["O", 0.3422, 0.684, 0.9649], ["O", 0.9236, 0.4258, 0.7416], ["Pr", 0.075, 0.3791, 0.8612], ["In", 0.3789, 0.5356, 0.655], ["O", 0.3354, 0.07, 0.6716], ["O", 0.994, 0.0262, 0.6822], ["Pr", 0.6682, 0.6394, 0.8333], ["Pr", 0.801, 0.1993, 0.7272], ["In", 0.9645, 0.6216, 0.8663], ["In", 0.1684, 0.1146, 0.6551], ["In", 0.3587, 0.2291, 0.8361], ["O", 0.5383, 0.4107, 0.8567], ["Pr", 0.8382, 0.467, 0.7844], ["O", 0.6087, 0.51, 0.7894], ["O", 0.9491, 0.6969, 0.9062], ["O", 0.6591, 0.8243, 0.9649], ["O", 0.6781, 0.3456, 0.9647], ["O", 0.0733, 0.8508, 0.8475], ["O", 0.1779, 0.8421, 0.9639], ["O", 0.3495, 0.2957, 0.9162], ["O", 0.4814, 0.6644, 0.8582], ["In", 0.5115, 0.86, 0.9391], ["O", 0.8065, 0.6203, 0.7447], ["O", 0.9926, 0.1255, 0.8333], ["In", 0.6791, 0.1357, 0.6537], ["In", 0.6872, 0.7153, 0.7652], ["In", 0.7908, 0.9802, 0.8145], ["O", 0.6254, 0.5849, 0.9097], ["O", 0.5418, 0.232, 0.8111], ["O", 0.1555, 0.8351, 0.6258], ["O", 0.2046, 0.487, 0.6858], ["O", 0.3274, 0.1727, 0.6226], ["O", 0.4878, 0.4987, 0.9652], ["In", 0.6627, 0.5584, 0.7084], ["Pr", 0.8176, 0.2578, 0.9273], ["In", 0.8298, 0.4987, 0.655], ["O", 0.5994, 0.0302, 0.6923], ["O", 0.3315, 0.6717, 0.6283], ["O", 0.5728, 0.6639, 0.6786], ["In", 0.0391, 0.3634, 0.6544], ["Pr", 0.1094, 0.8935, 0.7935], ["In", 0.5946, 0.8768, 0.873], ["O", 0.8779, 0.3971, 0.8821], ["O", 0.5007, 0.4845, 0.6261], ["O", 0.5125, 0.58, 0.7339], ["O", 0.0653, 0.4345, 0.8102], ["O", 0.6643, 0.8428, 0.625], ["O", 0.8254, 0.6518, 0.6255], ["Pr", 0.0799, 0.2624, 0.7842], ["Pr", 0.5457, 0.0258, 0.7903], ["O", 0.8654, 0.8399, 0.7965], ["O", 0.8555, 0.3206, 0.6766], ["In", 0.4712, 0.3053, 0.7726], ["O", 0.4025, 0.8684, 0.752], ["O", 0.3674, 0.0856, 0.8662], ["O", 0.8211, 0.5301, 0.8331], ["O", 0.0012, 0.9993, 0.6248], ["Pr", 0.3482, 0.0605, 0.9203], ["Pr", 0.3771, 0.0515, 0.7202], ["O", 0.0705, 0.6739, 0.7768], ["In", 0.3155, 0.8674, 0.6532], ["O", 0.7534, 0.8844, 0.7316], ["O", 0.6532, 0.0376, 0.8416], ["O", 0.1727, 0.3325, 0.6266], ["Pr", 0.4903, 0.7815, 0.7147], ["Pr", 0.8131, 0.8169, 0.9245], ["In", 0.9778, 0.989, 0.7257], ["O", 0.5907, 0.2416, 0.9102], ["O", 0.1674, 0.6414, 0.8616], ["O", 0.2542, 0.3244, 0.8564], ["Pr", 0.6516, 0.2709, 0.8593], ["Pr", 0.81, 0.8216, 0.6573], ["O", 0.8488, 0.1737, 0.6265], ["O", 0.9963, 0.0028, 0.9636], ["O", 0.498, 0.0122, 0.964], ["O", 0.1154, 0.9173, 0.7394], ["In", 0.0187, 0.0011, 0.8647], ["O", 0.2819, 0.7968, 0.6948], ["O", 0.3268, 0.1645, 0.9645], ["O", 0.9961, 0.4883, 0.9641], ["O", 0.4136, 0.8835, 0.8988], ["O", 0.792, 0.8579, 0.864], ["O", 0.2607, 0.1732, 0.7957], ["O", 0.6396, 0.3861, 0.6835], ["O", 0.879, 0.662, 0.6859], ["In", 0.3214, 0.5141, 0.937], ["O", 0.5897, 0.204, 0.752], ["O", 0.8114, 0.1347, 0.7817], ["O", 0.0811, 0.0029, 0.9066], ["O", 0.3501, 0.2514, 0.7354], ["In", 0.1238, 0.1782, 0.9339], ["O", 0.5904, 0.7987, 0.7966], ["Pr", 0.2707, 0.6486, 0.7924], ["In", 0.2646, 0.3799, 0.7203], ["In", 0.2844, 0.8649, 0.8581], ["O", 0.2439, 0.4783, 0.759], ["O", 0.021, 0.2557, 0.9073], ["In", 0.4799, 0.299, 0.6533], ["O", 0.3168, 0.8758, 0.8135], ["O", 0.8365, 0.1564, 0.9668], ["O", 0.3195, 0.3241, 0.6756], ["O", 0.8383, 0.6719, 0.9648], ["O", 0.6947, 0.9597, 0.9128], ["O", 0.9932, 0.4974, 0.6272], ["O", 0.4989, 0.0025, 0.6266], ["In", 0.423, 0.4774, 0.8842], ["In", 0.5668, 0.4023, 0.9349], ["O", 0.0371, 0.2049, 0.7334], ["Pr", 0.0422, 0.6618, 0.7236], ["In", 0.0138, 0.6657, 0.9439], ["O", 0.6639, 0.3183, 0.627], ["O", 0.1719, 0.3435, 0.9652]]}, "structure_after_r2scan": {"lattice_angstrom": [[9.228, 5.328, 0.0], [-9.228, 5.328, 0.0], [0.0, 0.0, 46.428]], "sites_fractional": [["Si", 0.9992, 0.4994, 0.5912], ["Si", 0.1626, 0.8322, 0.5909], ["Si", 0.9987, 0.9979, 0.5897], ["Si", 0.1678, 0.3325, 0.5905], ["Si", 0.3329, 0.6674, 0.5921], ["Si", 0.3307, 0.165, 0.588], ["Si", 0.5009, 0.497, 0.5907], ["Si", 0.665, 0.8345, 0.5906], ["Si", 0.4982, 0.9977, 0.5903], ["Si", 0.6655, 0.3281, 0.5903], ["Si", 0.8308, 0.6629, 0.5902], ["Si", 0.8367, 0.1648, 0.5906], ["C", 0.1657, 0.6656, 0.5779], ["C", 0.3319, 0.9976, 0.5767], ["C", 0.1645, 0.1659, 0.5761], ["C", 0.3344, 0.5005, 0.5779], ["C", 0.4972, 0.8319, 0.577], ["C", 0.5013, 0.3315, 0.5765], ["C", 0.6653, 0.6657, 0.5772], ["C", 0.8331, 0.9992, 0.5764], ["C", 0.6673, 0.1635, 0.5775], ["C", 0.8318, 0.4962, 0.5773], ["C", 0.9971, 0.8304, 0.5766], ["C", 0.0013, 0.3338, 0.5774], ["Si", 0.1666, 0.6664, 0.5367], ["Si", 0.333, 0.999, 0.536], ["Si", 0.1658, 0.1666, 0.5358], ["Si", 0.3337, 0.5006, 0.5366], ["Si", 0.4991, 0.8328, 0.5363], ["Si", 0.5008, 0.3335, 0.5359], ["Si", 0.6664, 0.6667, 0.5364], ["Si", 0.8333, 0.9998, 0.5361], ["Si", 0.6667, 0.1658, 0.5363], ["Si", 0.8331, 0.4993, 0.5363], ["Si", 0.9993, 0.8327, 0.5362], ["Si", 0.0004, 0.3335, 0.5364], ["C", 0.1667, 0.5, 0.5226], ["C", 0.3333, 0.8333, 0.5226], ["C", 0.1667, 1.0, 0.5226], ["C", 0.3333, 0.3333, 0.5226], ["C", 0.5, 0.6667, 0.5226], ["C", 0.5, 0.1667, 0.5226], ["C", 0.6667, 0.5, 0.5226], ["C", 0.8333, 0.8333, 0.5226], ["C", 0.6667, 1.0, 0.5226], ["C", 0.8333, 0.3333, 0.5226], ["C", 0.0, 0.6667, 0.5226], ["C", 0.0, 0.1667, 0.5226], ["Si", 0.1667, 0.5, 0.4818], ["Si", 0.3333, 0.8333, 0.4818], ["Si", 0.1667, 1.0, 0.4818], ["Si", 0.3333, 0.3333, 0.4818], ["Si", 0.5, 0.6667, 0.4818], ["Si", 0.5, 0.1667, 0.4818], ["Si", 0.6667, 0.5, 0.4818], ["Si", 0.8333, 0.8333, 0.4818], ["Si", 0.6667, 1.0, 0.4818], ["Si", 0.8333, 0.3333, 0.4818], ["Si", 0.0, 0.6667, 0.4818], ["Si", 0.0, 0.1667, 0.4818], ["C", 0.1667, 0.6667, 0.4682], ["C", 0.3333, 0.0, 0.4682], ["C", 0.1667, 0.1667, 0.4682], ["C", 0.3333, 0.5, 0.4682], ["C", 0.5, 0.8333, 0.4682], ["C", 0.5, 0.3333, 0.4682], ["C", 0.6667, 0.6667, 0.4682], ["C", 0.8333, 0.0, 0.4682], ["C", 0.6667, 0.1667, 0.4682], ["C", 0.8333, 0.5, 0.4682], ["C", 0.0, 0.8333, 0.4682], ["C", 0.0, 0.3333, 0.4682], ["Si", 0.1667, 0.6667, 0.4275], ["Si", 0.3333, 0.0, 0.4275], ["Si", 0.1667, 0.1667, 0.4275], ["Si", 0.3333, 0.5, 0.4275], ["Si", 0.5, 0.8333, 0.4275], ["Si", 0.5, 0.3333, 0.4275], ["Si", 0.6667, 0.6667, 0.4275], ["Si", 0.8333, 0.0, 0.4275], ["Si", 0.6667, 0.1667, 0.4275], ["Si", 0.8333, 0.5, 0.4275], ["Si", 0.0, 0.8333, 0.4275], ["Si", 0.0, 0.3333, 0.4275], ["C", 1.0, 0.5, 0.4141], ["C", 0.1667, 0.8333, 0.4141], ["C", 0.0, 0.0, 0.4141], ["C", 0.1667, 0.3333, 0.4141], ["C", 0.3333, 0.6667, 0.4141], ["C", 0.3333, 0.1667, 0.4141], ["C", 0.5, 0.5, 0.4141], ["C", 0.6667, 0.8333, 0.4141], ["C", 0.5, 1.0, 0.4141], ["C", 0.6667, 0.3333, 0.4141], ["C", 0.8333, 0.6667, 0.4141], ["C", 0.8333, 0.1667, 0.4141], ["Si", 1.0, 0.5, 0.3733], ["Si", 0.1667, 0.8333, 0.3733], ["Si", 0.0, 0.0, 0.3733], ["Si", 0.1667, 0.3333, 0.3733], ["Si", 0.3333, 0.6667, 0.3733], ["Si", 0.3333, 0.1667, 0.3733], ["Si", 0.5, 0.5, 0.3733], ["Si", 0.6667, 0.8333, 0.3733], ["Si", 0.5, 1.0, 0.3733], ["Si", 0.6667, 0.3333, 0.3733], ["Si", 0.8333, 0.6667, 0.3733], ["Si", 0.8333, 0.1667, 0.3733], ["C", 0.1667, 0.6667, 0.3597], ["C", 0.3333, 0.0, 0.3597], ["C", 0.1667, 0.1667, 0.3597], ["C", 0.3333, 0.5, 0.3597], ["C", 0.5, 0.8333, 0.3597], ["C", 0.5, 0.3333, 0.3597], ["C", 0.6667, 0.6667, 0.3597], ["C", 0.8333, 0.0, 0.3597], ["C", 0.6667, 0.1667, 0.3597], ["C", 0.8333, 0.5, 0.3597], ["C", 0.0, 0.8333, 0.3597], ["C", 0.0, 0.3333, 0.3597], ["H", 0.1667, 0.6667, 0.3367], ["H", 0.3333, 0.0, 0.3367], ["H", 0.1667, 0.1667, 0.3367], ["H", 0.3333, 0.5, 0.3367], ["H", 0.5, 0.8333, 0.3367], ["H", 0.5, 0.3333, 0.3367], ["H", 0.6667, 0.6667, 0.3367], ["H", 0.8333, 0.0, 0.3367], ["H", 0.6667, 0.1667, 0.3367], ["H", 0.8333, 0.5, 0.3367], ["H", 0.0, 0.8333, 0.3367], ["H", 0.0, 0.3333, 0.3367], ["Si", 0.9999, 0.495, 0.9995], ["Si", 0.1686, 0.8345, 0.9984], ["Si", 0.9992, 0.9993, 0.9987], ["Si", 0.1677, 0.3337, 0.0007], ["Si", 0.3358, 0.6693, 0.0], ["Si", 0.3346, 0.1659, 0.999], ["Si", 0.5051, 0.4985, 0.0024], ["Si", 0.6668, 0.8321, 0.0005], ["Si", 0.5016, 0.0031, 0.9988], ["Si", 0.6727, 0.3339, 0.9997], ["Si", 0.8332, 0.6677, 0.0005], ["Si", 0.8369, 0.163, 0.0002], ["C", 0.1671, 0.6662, 0.0122], ["C", 0.3337, 0.9997, 0.0126], ["C", 0.1677, 0.166, 0.0126], ["C", 0.3361, 0.5018, 0.0133], ["C", 0.5007, 0.8355, 0.0131], ["C", 0.5025, 0.3301, 0.0136], ["C", 0.6682, 0.6671, 0.0144], ["C", 0.834, 0.9967, 0.014], ["C", 0.6693, 0.1662, 0.013], ["C", 0.8363, 0.5014, 0.0133], ["C", 0.0025, 0.8342, 0.0127], ["C", 0.0015, 0.3323, 0.0139], ["Si", 0.1664, 0.6666, 0.0537], ["Si", 0.3331, 0.9998, 0.0537], ["Si", 0.1665, 0.1661, 0.0538], ["Si", 0.3336, 0.5006, 0.0543], ["Si", 0.5001, 0.8342, 0.054], ["Si", 0.5004, 0.332, 0.0542], ["Si", 0.6674, 0.6671, 0.0547], ["Si", 0.8335, 0.9991, 0.0542], ["Si", 0.6668, 0.1663, 0.0538], ["Si", 0.8339, 0.5001, 0.054], ["Si", 0.0007, 0.8338, 0.0537], ["Si", 1.0, 0.3332, 0.0543], ["C", 0.1667, 0.5, 0.0677], ["C", 0.3333, 0.8333, 0.0677], ["C", 0.1667, 1.0, 0.0677], ["C", 0.3333, 0.3333, 0.0677], ["C", 0.5, 0.6667, 0.0677], ["C", 0.5, 0.1667, 0.0677], ["C", 0.6667, 0.5, 0.0677], ["C", 0.8333, 0.8333, 0.0677], ["C", 0.6667, 1.0, 0.0677], ["C", 0.8333, 0.3333, 0.0677], ["C", 0.0, 0.6667, 0.0677], ["C", 0.0, 0.1667, 0.0677], ["Si", 0.1667, 0.5, 0.1085], ["Si", 0.3333, 0.8333, 0.1085], ["Si", 0.1667, 1.0, 0.1085], ["Si", 0.3333, 0.3333, 0.1085], ["Si", 0.5, 0.6667, 0.1085], ["Si", 0.5, 0.1667, 0.1085], ["Si", 0.6667, 0.5, 0.1085], ["Si", 0.8333, 0.8333, 0.1085], ["Si", 0.6667, 1.0, 0.1085], ["Si", 0.8333, 0.3333, 0.1085], ["Si", 0.0, 0.6667, 0.1085], ["Si", 0.0, 0.1667, 0.1085], ["C", 0.1667, 0.6667, 0.122], ["C", 0.3333, 0.0, 0.122], ["C", 0.1667, 0.1667, 0.122], ["C", 0.3333, 0.5, 0.122], ["C", 0.5, 0.8333, 0.122], ["C", 0.5, 0.3333, 0.122], ["C", 0.6667, 0.6667, 0.122], ["C", 0.8333, 0.0, 0.122], ["C", 0.6667, 0.1667, 0.122], ["C", 0.8333, 0.5, 0.122], ["C", 0.0, 0.8333, 0.122], ["C", 0.0, 0.3333, 0.122], ["Si", 0.1667, 0.6667, 0.1627], ["Si", 0.3333, 0.0, 0.1627], ["Si", 0.1667, 0.1667, 0.1627], ["Si", 0.3333, 0.5, 0.1627], ["Si", 0.5, 0.8333, 0.1627], ["Si", 0.5, 0.3333, 0.1627], ["Si", 0.6667, 0.6667, 0.1627], ["Si", 0.8333, 0.0, 0.1627], ["Si", 0.6667, 0.1667, 0.1627], ["Si", 0.8333, 0.5, 0.1627], ["Si", 0.0, 0.8333, 0.1627], ["Si", 0.0, 0.3333, 0.1627], ["C", 1.0, 0.5, 0.1761], ["C", 0.1667, 0.8333, 0.1761], ["C", 0.0, 0.0, 0.1761], ["C", 0.1667, 0.3333, 0.1761], ["C", 0.3333, 0.6667, 0.1761], ["C", 0.3333, 0.1667, 0.1761], ["C", 0.5, 0.5, 0.1761], ["C", 0.6667, 0.8333, 0.1761], ["C", 0.5, 1.0, 0.1761], ["C", 0.6667, 0.3333, 0.1761], ["C", 0.8333, 0.6667, 0.1761], ["C", 0.8333, 0.1667, 0.1761], ["Si", 1.0, 0.5, 0.2169], ["Si", 0.1667, 0.8333, 0.2169], ["Si", 0.0, 0.0, 0.2169], ["Si", 0.1667, 0.3333, 0.2169], ["Si", 0.3333, 0.6667, 0.2169], ["Si", 0.3333, 0.1667, 0.2169], ["Si", 0.5, 0.5, 0.2169], ["Si", 0.6667, 0.8333, 0.2169], ["Si", 0.5, 1.0, 0.2169], ["Si", 0.6667, 0.3333, 0.2169], ["Si", 0.8333, 0.6667, 0.2169], ["Si", 0.8333, 0.1667, 0.2169], ["C", 0.1667, 0.6667, 0.2305], ["C", 0.3333, 0.0, 0.2305], ["C", 0.1667, 0.1667, 0.2305], ["C", 0.3333, 0.5, 0.2305], ["C", 0.5, 0.8333, 0.2305], ["C", 0.5, 0.3333, 0.2305], ["C", 0.6667, 0.6667, 0.2305], ["C", 0.8333, 0.0, 0.2305], ["C", 0.6667, 0.1667, 0.2305], ["C", 0.8333, 0.5, 0.2305], ["C", 0.0, 0.8333, 0.2305], ["C", 0.0, 0.3333, 0.2305], ["H", 0.1667, 0.6667, 0.2536], ["H", 0.3333, 0.0, 0.2536], ["H", 0.1667, 0.1667, 0.2536], ["H", 0.3333, 0.5, 0.2536], ["H", 0.5, 0.8333, 0.2536], ["H", 0.5, 0.3333, 0.2536], ["H", 0.6667, 0.6667, 0.2536], ["H", 0.8333, 0.0, 0.2536], ["H", 0.6667, 0.1667, 0.2536], ["H", 0.8333, 0.5, 0.2536], ["H", 0.0, 0.8333, 0.2536], ["H", 0.0, 0.3333, 0.2536], ["O", 0.3421, 0.6743, 0.9634], ["O", 0.9158, 0.4209, 0.7404], ["Pr", 0.0424, 0.3587, 0.8593], ["In", 0.3734, 0.5288, 0.6544], ["O", 0.3371, 0.0641, 0.6719], ["O", 0.9911, 0.015, 0.6822], ["Pr", 0.6541, 0.6254, 0.8307], ["Pr", 0.7948, 0.1911, 0.7271], ["In", 0.9378, 0.6028, 0.8672], ["In", 0.1668, 0.1049, 0.6551], ["In", 0.3339, 0.215, 0.8368], ["O", 0.524, 0.4019, 0.8572], ["Pr", 0.8276, 0.4679, 0.7821], ["O", 0.6011, 0.4974, 0.7874], ["O", 0.9062, 0.6738, 0.907], ["O", 0.6577, 0.822, 0.9654], ["O", 0.6824, 0.3375, 0.9644], ["O", 0.0539, 0.8289, 0.8476], ["O", 0.1695, 0.8337, 0.9621], ["O", 0.3268, 0.327, 0.9179], ["O", 0.4654, 0.6593, 0.8548], ["In", 0.5102, 0.8521, 0.9388], ["O", 0.8041, 0.6217, 0.7441], ["O", 0.9816, 0.1133, 0.8343], ["In", 0.6775, 0.1283, 0.6532], ["In", 0.68, 0.7109, 0.7641], ["In", 0.7808, 0.9674, 0.8153], ["O", 0.5386, 0.6189, 0.9148], ["O", 0.5114, 0.2098, 0.8123], ["O", 0.1549, 0.8354, 0.6257], ["O", 0.2001, 0.4815, 0.6855], ["O", 0.3256, 0.1696, 0.6228], ["O", 0.5113, 0.4937, 0.9672], ["In", 0.6593, 0.5567, 0.7076], ["Pr", 0.7892, 0.2364, 0.9271], ["In", 0.8268, 0.4937, 0.6546], ["O", 0.5986, 0.0251, 0.6928], ["O", 0.3314, 0.6714, 0.6281], ["O", 0.5709, 0.6626, 0.6779], ["In", 0.0338, 0.3558, 0.654], ["Pr", 0.0998, 0.8833, 0.7931], ["In", 0.5848, 0.864, 0.8734], ["O", 0.8454, 0.375, 0.8819], ["O", 0.4991, 0.4818, 0.626], ["O", 0.507, 0.5772, 0.733], ["O", 0.055, 0.4283, 0.8097], ["O", 0.6651, 0.8448, 0.625], ["O", 0.825, 0.6511, 0.6254], ["Pr", 0.0674, 0.2517, 0.7839], ["Pr", 0.5376, 0.0153, 0.7906], ["O", 0.8554, 0.824, 0.7974], ["O", 0.8499, 0.3101, 0.6768], ["In", 0.4553, 0.2891, 0.7731], ["O", 0.3966, 0.8565, 0.7528], ["O", 0.334, 0.0646, 0.8674], ["O", 0.8013, 0.5121, 0.8329], ["O", 0.998, 0.9966, 0.6248], ["Pr", 0.3107, 0.0173, 0.9211], ["Pr", 0.3716, 0.0393, 0.7203], ["O", 0.0632, 0.6676, 0.7755], ["In", 0.3134, 0.8611, 0.6529], ["O", 0.7487, 0.8808, 0.731], ["O", 0.6395, 0.0283, 0.8421], ["O", 0.1744, 0.3356, 0.6264], ["Pr", 0.4895, 0.7791, 0.7132], ["Pr", 0.8072, 0.8211, 0.9275], ["In", 0.9747, 0.9821, 0.7256], ["O", 0.5509, 0.2137, 0.9108], ["O", 0.1416, 0.621, 0.8663], ["O", 0.2399, 0.3274, 0.8551], ["Pr", 0.6225, 0.249, 0.8595], ["Pr", 0.8095, 0.8167, 0.6563], ["O", 0.8491, 0.1728, 0.6262], ["O", 0.9951, 0.9975, 0.9632], ["O", 0.4958, 0.0059, 0.9632], ["O", 0.1144, 0.9121, 0.7396], ["In", 0.0015, 0.979, 0.8647], ["O", 0.2786, 0.792, 0.6951], ["O", 0.3396, 0.167, 0.9633], ["O", 0.9951, 0.4847, 0.9638], ["O", 0.3961, 0.8664, 0.8998], ["O", 0.775, 0.8405, 0.8631], ["O", 0.2373, 0.1601, 0.7959], ["O", 0.6378, 0.3858, 0.6831], ["O", 0.8788, 0.6583, 0.6856], ["In", 0.3567, 0.5087, 0.9434], ["O", 0.5814, 0.1917, 0.7533], ["O", 0.8004, 0.1196, 0.7819], ["O", 0.066, 0.9984, 0.9074], ["O", 0.3444, 0.2407, 0.7349], ["In", 0.0951, 0.1774, 0.9339], ["O", 0.5828, 0.7867, 0.7968], ["Pr", 0.2593, 0.6383, 0.7902], ["In", 0.2605, 0.3722, 0.7198], ["In", 0.2649, 0.843, 0.8578], ["O", 0.238, 0.4609, 0.7593], ["O", 0.9979, 0.25, 0.9061], ["In", 0.4778, 0.2947, 0.6532], ["O", 0.3049, 0.8627, 0.8139], ["O", 0.8494, 0.1572, 0.966], ["O", 0.3146, 0.3167, 0.6755], ["O", 0.8308, 0.6728, 0.965], ["O", 0.6924, 0.9667, 0.9121], ["O", 0.9918, 0.4944, 0.6273], ["O", 0.4976, 0.0005, 0.6265], ["In", 0.4094, 0.4771, 0.8809], ["In", 0.5201, 0.3414, 0.9404], ["O", 0.0281, 0.1954, 0.7335], ["Pr", 0.0384, 0.6589, 0.7226], ["In", 0.9924, 0.6514, 0.9439], ["O", 0.6628, 0.316, 0.6269], ["O", 0.1767, 0.3435, 0.9653]]}, "definitions": "The barrier for holes is the channel's valence edge less the insulator's, and that for electrons is the insulator's conduction edge less the channel's. By our own rule, the glass's valence edge passes over one filled level for every 20 anions, which in oxides usually puts it 0.2 to 0.7 eV under the highest, and with nitrogen can put it further. Its conduction edge passes over up to as many empty levels that are spread over fewer than ten atoms.", "run_times": ["r²SCAN and HSE06 on the channel's crystal in our DFT code (8 atoms): 8 s on 16 vCPUs (Intel Xeon).", "melt, quench and vibrations of the glass with PET-MAD, 6 runs (105 atoms): 1,706 to 2,085 s each on 4 vCPUs (AMD EPYC).", "r²SCAN relaxation of the glass in our DFT code, 6 runs (105 atoms): 216 to 1,090 s each on 16 vCPUs (AMD EPYC, Intel Xeon).", "levels of the glass in our DFT code, once with HSE06 and twice with dielectric-dependent PBE0, 6 runs (105 atoms): 277 to 607 s each on 16 vCPUs (AMD EPYC, Intel Xeon).", "melt and quench of the insulator on the channel with PET-MAD, 10 runs (280 atoms): 683 to 3,486 s each on 16 vCPUs (AMD EPYC, Intel Xeon).", "r²SCAN relaxation of the stack in our DFT code, 10 runs (376 atoms): 367 to 874 s each on 16 vCPUs (AMD EPYC, Intel Xeon)."]}